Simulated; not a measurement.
{"formula": "Ba3SrTa2O9", "space_group": "P6_3/mmc", "property": "Seebeck coefficient against doping and temperature", "of": {"carriers": "holes"}, "method": {"name": "Boltzmann equation at a constant relaxation time, on HSE06's bands with spin–orbit coupling, as our own script fitted them to its levels and r²SCAN's", "program": "The DFT code and BoltzTraP2 26.3.1", "known_error": "In our only tests with gaps over 1 eV in r²SCAN, on three oxides and TiCoSb, whose gaps reach 2.2 eV, it fell short of all 14 measured coefficients, typically by a third. Our checks add no k-points between the lines that a note describes, so a value can occasionally be off by several times what they show, above all where many bands cross near an edge, as in a supercell."}, "notes": ["Each mass is that of one parabolic band with as many holes and the same conductivity or Seebeck coefficient.", "While one sign of carrier conducts, the coefficient depends on how the relaxation time changes with energy, and not on its length. The second set of values has scattering in proportion to the density of states, which in doped crystals missed measurements by more, nearly always falling short, and sometimes had the wrong sign.", "Doping only moves the Fermi level in the static crystal's bands, which is crude at 10²¹ per cm³. Phonon drag and polarons are left out, and whether the crystal can be so doped or so heated isn't calculated.", "The remaining notes are on the crystal's structure and ground state.", "A real form can lie above another if it is made at high pressure or temperature. DFT can also misrank two forms, as r²SCAN puts rutile above anatase, and hcp Co above bcc.", "In a wide-gap oxide of Ti, V, Nb, Ta, Mo or W, the gap in r²SCAN is typically 0 to 15% below the measured edge of absorption, by our tests."], "caution": "Some of these results are doubtful; see the notes after them.", "values": {"net_doping_per_cm3": [1e+18, 1e+19, 1e+20, 1e+21], "seebeck_coefficient_microvolt_per_K": {"300 K": [643, 445, 250, 80], "600 K": [728, 530, 333, 151], "900 K": [783, 585, 388, 198]}, "seebeck_coefficient_with_scattering_by_density_of_states_microvolt_per_K": {"300 K": [602, 404, 213, 42], "600 K": [678, 479, 282, 91], "900 K": [726, 527, 329, 136]}, "seebeck_coefficient_by_axis_microvolt_per_K": {"a": {"300 K": [646, 448, 252, 78], "600 K": [727, 529, 332, 148], "900 K": [780, 582, 384, 194]}, "c": {"300 K": [null, null, null, null], "600 K": [null, null, null, null], "900 K": [null, null, null, null]}}, "conductivity_over_relaxation_time_1e18_per_ohm_m_s": {"300 K": [0.0086, 0.086, 0.84, 6.8], "600 K": [0.0066, 0.066, 0.65, 5.5], "900 K": [0.005, 0.05, 0.49, 4.4]}, "conductivity_over_relaxation_time_by_axis_1e18_per_ohm_m_s": {"a": {"300 K": [0.012, 0.12, 1.2, 10], "600 K": [0.0096, 0.096, 0.94, 8.0], "900 K": [0.0072, 0.072, 0.71, 6.3]}, "c": {"300 K": [null, null, null, null], "600 K": [null, null, null, null], "900 K": [null, null, null, null]}}, "fermi_level_below_the_valence_band_top_eV": {"300 K": [-0.13, -0.07, -0.01, 0.09], "600 K": [-0.32, -0.2, -0.08, 0.06], "900 K": [-0.54, -0.36, -0.18, 0.01]}, "conductivity_mass_in_electron_masses": {"300 K": [3.3, 3.3, 3.4, 4.1], "600 K": [4.3, 4.3, 4.3, 5.1], "900 K": [5.6, 5.6, 5.7, 6.4]}, "seebeck_mass_in_electron_masses": {"300 K": [3.2, 3.2, 3.1, 2.8], "600 K": [3.1, 3.1, 3.1, 3.1], "900 K": [3.1, 3.1, 3.1, 3.2]}, "highest_power_factor_over_relaxation_time_1e10_W_per_m_K2_s": {"300 K": 6.3, "600 K": 13, "900 K": 17}, "doping_at_that_power_factor_per_cm3": {"300 K": 3e+20, "600 K": 8e+20, "900 K": 1e+21}, "seebeck_coefficient_at_that_power_factor_microvolt_per_K": {"300 K": 166, "600 K": 164, "900 K": 198}, "gap_of_these_bands_eV": 5.44}, "structure": {"cell": {"a": 6.025, "c": 15.852}, "sites": [["Ba", "2b", 0, 0, 0.25], ["Ba", "4f", "1/3", "2/3", 0.1237], ["Sr", "2a", 0, 0, 0], ["Ta", "4f", "1/3", "2/3", 0.6564], ["O", "6h", 0.5178, 0.0356, 0.25], ["O", "12k", 0.1731, 0.3462, 0.6021]], "relaxed_in": "r²SCAN", "starting_structure": "a calculated one from the Materials Project"}, "ground_state": {"method": "r²SCAN", "program": "dft", "energy_above_hull_meV_per_atom": 15, "magnetic_order": "none"}, "notes_on_the_results": {"notes": ["The bands are r²SCAN's, corrected by a fit to HSE06's own levels at 25 k-points. Near the edges the fit misses a point that is left out of it by about 5 meV, on average.", "The bands have a gap of 5.44 eV, against a gap of 4.40 eV in r²SCAN with spin–orbit coupling.", "The sums count the calculated bands' states within 1.2 eV of the band edges, with BoltzTraP2's limit on the Fermi function's argument (fd._FD_XMAX) set to 60. For the second set, our script finds the mean squared velocity at each energy in bins of 0.005 meV, on up to eight randomly shifted k-meshes.", "BoltzTraP2 interpolated the bands from 70 k-points that symmetry leaves distinct, and misses further points near the edges by about 1 meV. The crystal's lattice planes lie up to 15.9 Å apart, so each k-point near a band edge was put on a line of 12 across the zone, at right angles to those planes. As a check, the sums were repeated with lines of half as many, and with a Fourier series that is smoother from one line to the next, each time with other random shifts. That changes the given tables of Seebeck coefficients and conductivities by 3% or less, with a coefficient's size taken as at least 86 μV/K and at most 500. Any that it changes by over 5%, or doesn't give, is null, as is an axis's coefficient wherever its conductivity is. So is any mass or power factor that rests on one, or itself changes by over 10%, or whose best doping isn't settled.", "The values without an axis are for grains of all orientations side by side. It can conduct under 5% as well along c as it does at best, so the coefficient there is of little use.", "The highest power factor is sought among the dopings of 10¹⁷ to 10²¹ per cm³ that give the coefficient the carriers' own sign, and leave the Fermi level within 0.5 eV of the gap. At 900 K it is still rising at one of those limits.", "The remaining notes are on the crystal's structure and ground state.", "The crystal lies 15 meV per atom above another structure of this formula, a measured one (COD 2020162) in space group P6_3/m."]}, "run_times": {"this_property": ["r²SCAN+SOC single point with band energies, 3 runs (30 atoms, 32 k-points): from 15 s (bands at 6 k-points) to 68 s (bands at 32 k-points) on 16 vCPUs, summing to 1.9 min.", "Gaussian-process model of a hybrid's correction to the bands, 3 runs: 1 s each on 4 vCPUs (AMD EPYC), summing to 3 s.", "HSE06+SOC single point with band energies, 4 runs (30 atoms, 18 k-points, light settings): from 1.8 min (bands at 1 k-point) to 4.7 min (bands at 6 k-points) on 16 vCPUs (AMD EPYC), summing to 15 min.", "r²SCAN+SOC single point with band energies (30 atoms, 32 k-points, bands at 54 k-points): 74 s on 16 vCPUs (Intel Xeon).", "BoltzTraP2, band interpolation and Boltzmann transport, 3 runs (30 atoms, 36 bands): from 31 s (40 irreducible k-points) to 38 s (70 irreducible k-points) on 4 vCPUs (AMD EPYC), summing to 1.8 min.", "Together these used 5.1 vCPU-hours."]}}